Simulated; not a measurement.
{"formula": "Nb6FeCo", "space_group": "Pm-3", "property": "plasma frequency and Fermi velocity", "method": {"name": "r²SCAN", "program": "The DFT code and BoltzTraP2 26.3.1", "known_error": "In our tests on 28 metals, its plasma frequencies missed the measured ones by 13% in the median and were mostly too high, most of all in the magnets Fe and FeSn, at 1.7 and 2.6 times the measured."}, "notes": ["BoltzTraP2 interpolated the bands from 295 irreducible k-points. The sums over the Fermi surface are at 300 K, without spin–orbit coupling. The plasma frequency is Drude's, unscreened. All electrons are taken to have one mean free path λ, which isn't calculated. Correlations that make electrons heavier are left out.", "These are the figures of the magnetic order that is given, and can change much with that order.", "The remaining notes are on the crystal's structure and ground state.", "r²SCAN puts the magnetic metals Cr, Fe and Co too low in energy beside many of their compounds, so one that has been made can seem unstable, most of all where that element is among its competing phases.", "r²SCAN can give a metal moments that are too large, or that the real one lacks, and can choose the wrong order."], "values": {"plasma_frequency_eV": 2.62, "rms_fermi_velocity_1e5_m_per_s": 2.17, "resistivity_times_mean_free_path_1e-16_ohm_m2": 17.1}, "structure": {"cell": {"a": 5.087}, "sites": [["Nb", "6f", 0.25, 0, 0.5], ["Co", "1a", 0, 0, 0], ["Fe", "1b", 0.5, 0.5, 0.5]], "relaxed_in": "r²SCAN", "starting_structure": "a guess, made by putting other elements into a structure that a learned potential had relaxed, and scaling its cell"}, "ground_state": {"method": "r²SCAN", "program": "dft", "energy_above_hull_meV_per_atom": 64, "magnetic_order": "antiferromagnetic"}, "notes_on_the_results": {"notes": ["On their own k-mesh, these sums have 0.92 states per eV and atom at the Fermi level."]}, "run_times": {"this_property": ["r²SCAN single point with band energies, 7 runs (16 atoms, 432 k-points, spin-polarised): from 29 s (bands at 24 k-points) to 2.4 min (bands at 320 k-points) on 16 vCPUs (AMD EPYC), summing to 10 min.", "BoltzTraP2, band interpolation and Boltzmann transport, 4 runs (16 atoms, 20 bands): from 7 s (45 irreducible k-points) to 8 s (295 irreducible k-points) on 4 vCPUs (AMD EPYC), summing to 31 s.", "Together these used 2.8 vCPU-hours."]}}